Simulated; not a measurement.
{"formula": "ScMgAu2Ga2", "space_group": "P-3m1", "property": "relaxed structure and formation energy", "method": {"name": "r²SCAN", "program": "our DFT code", "known_error": "On alloys and other crystals with few anions or none in our tests, it missed measured formation enthalpies by 0.05 eV per atom and volumes by 1.5% on average. Its competing phases and elements may have used any of our builds. Put on one zero, their energies agreed within 0.13 meV per atom in nine of ten, but about one magnetic run in fifty ended in another state."}, "notes": ["A learned potential took the relaxation's first steps, and DFT finished it. No distortion of lower symmetry was looked for, except any that an order of spins or orbitals brings, so the crystal may be unstable against one.", "The values with spin–orbit coupling rest on a further run, with no atom moved. All the others leave it out. In our tests on six compounds, our DFT code and VASP differed by 0.01 eV per atom on average in the coupling's effect on the formation energy.", "The hull is built from a list of measured and predicted phases of these elements, in the same method. Most of those were relaxed by a learned potential and then loosely by DFT, which in a few left the potential's cell as it was.", "In our tests the cohesive energies of 22 transition metals missed by 0.4 eV per atom on average, and a compound carries its elements' errors in proportion.", "The states at the Fermi level are averaged over about 0.1 eV.", "The formation energy is relative to hcp Sc (ferromagnetic in r²SCAN, unlike the real metal; the moments lower that metal by about 40 meV per Sc atom), hcp Mg, fcc Au and α-Ga.", "Our list of phases has no other structure of this formula, so none was compared."], "values": {"formation_energy_eV_per_atom": -0.624, "energy_above_hull_meV_per_atom": 2, "cohesive_energy_eV_per_atom": 3.67, "band_gap_eV": 0.0, "states_at_fermi_level_per_eV_per_atom": 0.36, "unenhanced_sommerfeld_coefficient_mJ_per_K2_per_mol_of_atoms": 0.85, "density_g_per_cm3": 9.3, "volume_Å3_per_atom": 17.93, "magnetic_order": "none", "formation_energy_with_spin_orbit_eV_per_atom": -0.648, "band_gap_with_spin_orbit_eV": 0.0, "states_at_fermi_level_with_spin_orbit_per_eV_per_atom": 0.35, "dimensions_of_bonding": 3, "is_polar": false, "nearest_neighbours_Å": {"Au–Ga": 2.56, "Sc–Ga": 2.98, "Mg–Au": 3.03}, "neighbours": {"Sc": "6 Ga at 2.98 Å, 6 Au at 2.99 Å and 2 Mg at 3.16 Å", "Mg": "6 Au at 3.03 Å, 6 Ga at 3.04 Å and 2 Sc at 3.16 Å", "Au": "5 Ga (3 at 2.56, 1 at 3.06 and 1 at 3.26 Å), 3 Sc at 2.99 Å and 3 Mg at 3.03 Å", "Ga": "5 Au (3 at 2.56, 1 at 3.06 and 1 at 3.26 Å), 3 Sc at 2.98 Å and 3 Mg at 3.04 Å"}, "shortest_distances_of_other_pairs_Å": {"Ga–Ga": 3.97, "Au–Au": 4.0}, "lowest_mixture_of_other_formulas": [{"formula": "MgAuGa", "space_group": "P-62m", "share_of_atoms": 0.5, "formation_energy_eV_per_atom": -0.447, "structure_is_from": "the Materials Project"}, {"formula": "ScAuGa", "space_group": "Imm2", "share_of_atoms": 0.5, "formation_energy_eV_per_atom": -0.805, "structure_is_by_analogy": true}], "energy_above_that_mixture_meV_per_atom": 2}, "structure": {"cell": {"a": 4.435, "c": 6.315}, "sites": [["Sc", "1a", 0, 0, 0], ["Mg", "1b", 0, 0, 0.5], ["Au", "2d", "1/3", "2/3", 0.2433], ["Ga", "2d", "1/3", "2/3", 0.7594]], "relaxed_in": "r²SCAN", "before_relaxation": {"source": "a calculated one from the Alexandria database", "space_group": "P-3m1", "cell": {"a": 4.48, "c": 6.339}, "sites": [["Sc", "1a", 0, 0, 0], ["Mg", "1b", 0, 0, 0.5], ["Au", "2d", "1/3", "2/3", 0.2458], ["Ga", "2d", "1/3", "2/3", 0.7599]]}}, "notes_on_the_results": {"notes": ["No lower state came from starting with parallel or opposed spins."]}, "run_times": {"relaxation_and_ground_state": ["The learned potential PET-MAD, first guess at the structure, which DFT may not use (6 atoms): 12 s on 4 vCPUs (AMD EPYC).", "Our DFT code, r²SCAN single point, 8 runs: from 7 s (6 atoms, 8×8×8 k-mesh, light settings) to 19 s (12 atoms, 192 k-points, spin-polarised, light settings) on 4 vCPUs, summing to 90 s.", "Our DFT code, r²SCAN single point, 2 runs (12 atoms, spin-polarised, light settings): 14 s (192 k-points) and 17 s (256 k-points) on 16 vCPUs (AMD EPYC).", "Our DFT code, r²SCAN relaxation (6 atoms, 450 k-points, 7 steps): 19 s on 4 vCPUs (AMD EPYC).", "Our DFT code, r²SCAN single point with band energies (6 atoms, 525 k-points, bands at 231 k-points): 14 s on 4 vCPUs (AMD EPYC).", "Our DFT code, r²SCAN single point with density of states (6 atoms, 240 k-points, 1,920-point k-mesh for the density of states): 12 s on 4 vCPUs (AMD EPYC).", "Our DFT code, r²SCAN+SOC single point with density of states (6 atoms, 240 k-points, 1,920-point k-mesh for the density of states): 14 s on 16 vCPUs (AMD EPYC).", "Together these used 22 vCPU-minutes."]}}